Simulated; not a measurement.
{"material": "ZrO2 with Y on 6.25% of the cation sites and F on 3.12% of the anion sites, stress-free", "wanted": "its permittivity, stiffness and piezoelectric constants", "series": ["Fluorite oxides with 2 Y on cation sites and 2 F on anion sites, in a cell of 32 formula units, stress-free: the host changes", "ZrO2 with 2 X on cation sites and 2 F on anion sites, in a cell of 32 formula units, stress-free: the element X changes", "ZrO2 with n Y on cation sites and n F on anion sites, in a cell of 32 formula units, stress-free: the number n changes", "ZrO2 with 2 Y on cation sites and 2 X on anion sites, in a cell of 32 formula units, stress-free: the element X changes"], "method": "Plane-wave PAW DFT in our DFT code, at 0 K, in a neutral periodic cell of 32 formula units, Zr30Y2O62F2, with a smooth cutoff centred at 570 eV (510 in HSE06). Structures were searched with the learned potential PET-MAD, and relaxed on the forces of r²SCAN+rVV10. The cations are in one fixed quasi-random arrangement. Vacancies and guest anions are on the lowest sites that a search of each stress-free phase found. The search for the tetragonal phase leans against forms in which Hf and Zr lose their eighth bond, so such a form can lie lower. The cell's edges are relaxed and its angles held, but for the monoclinic one. Values in r²SCAN, PBEsol, LDA and HSE06 are each relaxed again in that functional, on its own lattice. Gaps are between the last filled and the first empty level on four k-points that include Γ, after a search for lower electronic states. Optical permittivities and Born charges are by perturbation theory, on k-points that our DFT code refines. The ions' harmonic response, the stiffness and the Berry phases are by finite differences on the k-point (¼, ¼, ¼), and in HSE06 on those four points.", "definitions": "Permittivities are relative and at fixed strain, stiffnesses are at fixed field, and piezoelectric constants are the proper ones. All are those of one domain, with no part from moving walls, hopping defects or a change of phase. Axes 1, 2 and 3 are x, y and z, which lie along or near each cell's a, b and c. In the polar phase a is the long axis, and c points along the polarisation as counted from the fluorite structure. The tetragonal phase has a cell like the fluorite's, and its fourfold axis is that of its largest shift, which is usually a. d33f is along c, with the plane across it clamped. A mean is a third of the trace. The effective polar frequency is that at which one vibration with all the Born charges' strength would give the ions' part of the permittivity. The shifts are means along axis 3, for a field or a strain along it, and linearity is tested only there. Coordinations are Hoppe's effective ones.", "known_errors": ["Mean errors of r²SCAN+rVV10 against measurements at room temperature, with marks that were set beforehand: monoclinic and polar fluorites' static permittivity, 17% on 4 values (mark 25%); bulk yttria-stabilised zirconia's static permittivity, 21% on 4 values (mark 20%) and 44% on 1 change with doping, which misses; doped tetragonal and cubic films' static permittivity, 41% on 6 values (mark 25%), which misses; yttria-stabilised zirconia's optical permittivity, 9% on 1 value (mark 10%).", "For HfO2 and its alloys alone, the sizes were off by these amounts: static permittivity −31 to +145% (8 values).", "For ZrO2 and its alloys alone, the sizes were off by these amounts: static permittivity −11 to +27% (6 values); optical permittivity +9% (1 value).", "Laboratories differ by up to about half on these permittivities. Stiffnesses, piezoelectric constants, strained films and uncompensated vacancies weren't checked against measurements.", "Against denser k-meshes, in one or two doped cells, the semilocal permittivities, stiffnesses and e33 moved by 0.2% at most, and the shears' e by under 2%, but the one k-point splits tetragonal HfO2's two equal principal values by up to 6%.", "In 16 polar cells VASP, along our DFT code's patterns of shifts, differed on average by 2.9% in the ions' part of ε33, 3.7% in e33 and 0.6% in C33.", "In 3 doped hafnias, the standard deviation between two or three quasi-random arrangements was 0 to 2% in the monoclinic phase's mean static permittivity, 1 to 5% in the polar one's, 18 to 39% in the tetragonal one's and 7 to 43% in e33.", "In 5 doped zirconias, the standard deviation between two or three quasi-random arrangements was 0 to 1% in the monoclinic phase's mean static permittivity, 1 to 10% in the polar one's, 2 to 7% in the tetragonal one's and 3 to 32% in e33."], "phases": {"polar orthorhombic (Pca2₁)": {"mean_static_permittivity": {"r²SCAN+rVV10": 24.4, "r²SCAN": 25.2, "PBEsol": 25.7, "LDA": 23.9, "HSE06": 24.2}, "static_permittivity_11_22_33": {"r²SCAN+rVV10": [20.8, 25.9, 26.3], "r²SCAN": [21.3, 27.0, 27.2], "PBEsol": [22.0, 27.9, 27.1], "LDA": [20.7, 25.8, 25.2], "HSE06": [20.5, 25.9, 26.2]}, "mean_optical_permittivity": {"r²SCAN+rVV10": 4.93, "r²SCAN": 4.91, "PBEsol": 5.37, "LDA": 5.35, "HSE06": 4.57}, "e33_C_per_m2": {"r²SCAN+rVV10": -1.56, "r²SCAN": -1.38, "PBEsol": -1.45, "LDA": -1.66, "HSE06": -1.31}, "e31_C_per_m2": {"r²SCAN+rVV10": -1.55, "r²SCAN": -1.81, "PBEsol": -1.47, "LDA": -1.11, "HSE06": -1.9}, "e32_C_per_m2": {"r²SCAN+rVV10": -1.8, "r²SCAN": -1.79, "PBEsol": -1.69, "LDA": -1.62, "HSE06": -1.7}, "e15_C_per_m2": {"r²SCAN+rVV10": -0.25, "r²SCAN": -0.3, "PBEsol": -0.25, "LDA": -0.17, "HSE06": -0.33}, "e24_C_per_m2": {"r²SCAN+rVV10": 0.7, "r²SCAN": 0.71, "PBEsol": 0.75, "LDA": 0.75, "HSE06": 0.62}, "d33_pm_per_V": {"r²SCAN+rVV10": -2.6, "r²SCAN": -1.8, "PBEsol": -2.3, "LDA": -3.3, "HSE06": -1.5}, "d31_pm_per_V": {"r²SCAN+rVV10": -2.3, "r²SCAN": -3.6, "PBEsol": -2.2, "LDA": -0.6, "HSE06": -4.2}, "d32_pm_per_V": {"r²SCAN+rVV10": -3.0, "r²SCAN": -2.9, "PBEsol": -3.0, "LDA": -2.8, "HSE06": -2.4}, "d15_pm_per_V": {"r²SCAN+rVV10": -2.9, "r²SCAN": -3.8, "PBEsol": -3.2, "LDA": -1.9, "HSE06": -4.2}, "d24_pm_per_V": {"r²SCAN+rVV10": 8.3, "r²SCAN": 8.5, "PBEsol": 9.4, "LDA": 8.9, "HSE06": 7.1}, "d33f_pm_per_V": {"r²SCAN+rVV10": -4.28, "r²SCAN": -3.75, "PBEsol": -4.08, "LDA": -4.53, "HSE06": -3.4}, "C11_C22_C33_GPa": {"r²SCAN+rVV10": [363, 376, 366], "r²SCAN": [341, 375, 370], "PBEsol": [352, 365, 356], "LDA": [388, 383, 367], "HSE06": [338, 390, 385]}, "C23_C13_C12_GPa": {"r²SCAN+rVV10": [125, 108, 143], "r²SCAN": [125, 100, 132], "PBEsol": [125, 109, 141], "LDA": [133, 127, 162], "HSE06": [129, 97, 130]}, "C44_C55_C66_GPa": {"r²SCAN+rVV10": [85, 85, 119], "r²SCAN": [83, 79, 114], "PBEsol": [80, 80, 113], "LDA": [84, 89, 123], "HSE06": [87, 78, 114]}, "Hill_bulk_and_shear_moduli_GPa": {"r²SCAN+rVV10": [206, 105], "r²SCAN": [200, 102], "PBEsol": [202, 99], "LDA": [220, 106], "HSE06": [202, 104]}, "gap_eV": {"r²SCAN+rVV10": 4.42, "r²SCAN": 4.43, "PBEsol": 3.89, "LDA": 3.92, "HSE06": 5.59}, "lattice_constants_A": {"r²SCAN+rVV10": [5.287, 5.078, 5.108], "r²SCAN": [5.303, 5.089, 5.123], "PBEsol": [5.273, 5.067, 5.096], "LDA": [5.228, 5.032, 5.055], "HSE06": [5.286, 5.074, 5.109]}, "what_explains_them_in_r²SCAN+rVV10": {"volume_per_cation_site_A3": 34.28, "density_g_per_cm3": 5.971, "by_element": {"Y": {"coordination": 6.9, "bond_A": 2.255, "bader_charge_e": 2.26, "mean_born_charge_e": 3.99, "shift_against_O_pm_per_MV_per_cm": 1.01, "shift_against_O_pm_per_percent_of_strain": -1.77}, "Zr": {"coordination": 6.7, "bond_A": 2.147, "bader_charge_e": 2.69, "mean_born_charge_e": 5.34, "shift_against_O_pm_per_MV_per_cm": 0.88, "shift_against_O_pm_per_percent_of_strain": -1.1}, "O": {"coordination": 3.4, "bond_A": 2.149, "bader_charge_e": -1.35, "mean_born_charge_e": -2.66}, "F": {"coordination": 3.0, "bond_A": 2.221, "bader_charge_e": -0.82, "mean_born_charge_e": -1.55, "shift_against_O_pm_per_MV_per_cm": -0.68, "shift_against_O_pm_per_percent_of_strain": 1.79}}, "largest_shear_stress_that_the_held_shape_leaves_GPa": 0.7, "anions'_mean_polar_shift_A": 0.285, "vacancies'_and_guest_anions'_sites": [{"what": "F", "bonded_sites": ["Y", "Zr", "Zr"], "nearest_dopant_A": 2.0}, {"what": "F", "bonded_sites": ["Y", "Zr", "Zr"], "nearest_dopant_A": 2.0}], "effective_polar_frequency_per_cm": 303, "ions'_part_of_the_permittivity_33": {"linear": 21.5, "between fields of ±1 MV/cm": 21.5}, "with_the_ions_clamped": {"e33_C_per_m2": 0.62, "C33_GPa": 412}, "ions'_part_of_e33_C_per_m2": {"linear": -2.18, "between strains of ±0.5%": -2.18}}}, "tetragonal (P4₂/nmc)": {"mean_static_permittivity": {"r²SCAN+rVV10": 48.1, "r²SCAN": 57.4, "PBEsol": 51.6, "LDA": 39.4, "HSE06": 55.4}, "static_permittivity's_principal_values": {"r²SCAN+rVV10": [18.9, 61.4, 64.0], "r²SCAN": [18.8, 73.3, 80.1], "PBEsol": [20.4, 65.5, 68.8], "LDA": [20.9, 47.8, 49.5], "HSE06": [19.2, 68.6, 78.4]}, "mean_optical_permittivity": {"r²SCAN+rVV10": 4.97, "r²SCAN": 4.94, "PBEsol": 5.43, "LDA": 5.45, "HSE06": 4.61}, "Hill_bulk_and_shear_moduli_GPa": {"r²SCAN+rVV10": [182, 71]}, "gap_eV": {"r²SCAN+rVV10": 4.61, "r²SCAN": 4.62, "PBEsol": 4.03, "LDA": 3.99, "HSE06": 5.76}, "lattice_constants_A": {"r²SCAN+rVV10": [5.216, 5.102, 5.104], "r²SCAN": [5.242, 5.114, 5.116], "PBEsol": [5.194, 5.089, 5.092], "LDA": [5.124, 5.049, 5.052], "HSE06": [5.22, 5.097, 5.1]}, "share_of_Hf_and_Zr_with_eight_bonds_of_those_that_vacancies_allow": {"r²SCAN+rVV10": 0.97, "r²SCAN": 0.97, "PBEsol": 0.97, "LDA": 1.0, "HSE06": 0.93}, "what_explains_them_in_r²SCAN+rVV10": {"volume_per_cation_site_A3": 33.96, "density_g_per_cm3": 6.028, "by_element": {"Y": {"coordination": 7.6, "bond_A": 2.287, "bader_charge_e": 2.27, "mean_born_charge_e": 4.0, "shift_against_O_pm_per_MV_per_cm": 1.73}, "Zr": {"coordination": 6.6, "bond_A": 2.153, "bader_charge_e": 2.7, "mean_born_charge_e": 5.41, "shift_against_O_pm_per_MV_per_cm": 2.38}, "O": {"coordination": 3.3, "bond_A": 2.158, "bader_charge_e": -1.35, "mean_born_charge_e": -2.7}, "F": {"coordination": 3.2, "bond_A": 2.255, "bader_charge_e": -0.82, "mean_born_charge_e": -1.6, "shift_against_O_pm_per_MV_per_cm": -1.7}}, "largest_shear_stress_that_the_held_shape_leaves_GPa": 0.2, "anions'_mean_tetragonal_shift_along_a_b_c_A": [0.26, 0.0, 0.04], "vacancies'_and_guest_anions'_sites": [{"what": "F", "bonded_sites": ["Y", "Zr", "Zr", "Zr"], "nearest_dopant_A": 2.1}, {"what": "F", "bonded_sites": ["Y", "Zr", "Zr", "Zr"], "nearest_dopant_A": 2.1}], "effective_polar_frequency_per_cm": 205, "ions'_part_of_the_permittivity_33": {"linear": 58.2, "between fields of ±1 MV/cm": 58.2}}}, "monoclinic (P2₁/c)": {"mean_static_permittivity": {"r²SCAN+rVV10": 19.3, "r²SCAN": 19.7, "PBEsol": 20.1, "LDA": 19.0, "HSE06": 18.9}, "static_permittivity's_principal_values": {"r²SCAN+rVV10": [16.0, 20.4, 21.5], "r²SCAN": [16.4, 20.7, 21.9], "PBEsol": [16.7, 21.2, 22.5], "LDA": [15.7, 19.9, 21.3], "HSE06": [16.1, 19.8, 21.0]}, "mean_optical_permittivity": {"r²SCAN+rVV10": 4.76, "r²SCAN": 4.73, "PBEsol": 5.16, "LDA": 5.16, "HSE06": 4.41}, "Hill_bulk_and_shear_moduli_GPa": {"r²SCAN+rVV10": [172, 88]}, "gap_eV": {"r²SCAN+rVV10": 4.22, "r²SCAN": 4.25, "PBEsol": 3.69, "LDA": 3.69, "HSE06": 5.41}, "lattice_constants_A": {"r²SCAN+rVV10": [5.325, 5.159, 5.232], "r²SCAN": [5.358, 5.181, 5.228], "PBEsol": [5.321, 5.155, 5.216], "LDA": [5.265, 5.111, 5.186], "HSE06": [5.346, 5.175, 5.205]}, "what_explains_them_in_r²SCAN+rVV10": {"angles_deg": [90.0, 90.0, 99.1], "volume_per_cation_site_A3": 35.49, "density_g_per_cm3": 5.768, "by_element": {"Y": {"coordination": 6.9, "bond_A": 2.245, "bader_charge_e": 2.25, "mean_born_charge_e": 3.94, "shift_against_O_pm_per_MV_per_cm": 0.47}, "Zr": {"coordination": 6.7, "bond_A": 2.143, "bader_charge_e": 2.68, "mean_born_charge_e": 5.27, "shift_against_O_pm_per_MV_per_cm": 0.58}, "O": {"coordination": 3.4, "bond_A": 2.147, "bader_charge_e": -1.35, "mean_born_charge_e": -2.63}, "F": {"coordination": 2.9, "bond_A": 2.2, "bader_charge_e": -0.81, "mean_born_charge_e": -1.53, "shift_against_O_pm_per_MV_per_cm": -0.07}}, "vacancies'_and_guest_anions'_sites": [{"what": "F", "bonded_sites": ["Y", "Zr", "Zr"], "nearest_dopant_A": 2.0}, {"what": "F", "bonded_sites": ["Y", "Zr", "Zr"], "nearest_dopant_A": 2.0}], "effective_polar_frequency_per_cm": 345, "ions'_part_of_the_permittivity_33": {"linear": 15.5, "between fields of ±1 MV/cm": 15.5}}}}, "changes": {"from": "ZrO2, stress-free", "the polar phase's mean static permittivity": {"r²SCAN+rVV10": -0.6, "r²SCAN": -0.6, "PBEsol": -0.7, "LDA": -0.6, "HSE06": -0.6, "methods_agree_on_the_sign": "yes"}, "the polar phase's e33, in C/m²": {"r²SCAN+rVV10": 0.1, "r²SCAN": 0.1, "PBEsol": 0.11, "LDA": 0.12, "HSE06": 0.1, "methods_agree_on_the_sign": "yes"}, "the polar phase's d33 with its plane clamped, in pm/V": {"r²SCAN+rVV10": 0.15, "r²SCAN": 0.15, "PBEsol": 0.21, "LDA": 0.23, "HSE06": 0.16, "methods_agree_on_the_sign": "yes"}, "the tetragonal phase's mean static permittivity": {"r²SCAN+rVV10": -0.6, "r²SCAN": 0.6, "PBEsol": 0.1, "LDA": -0.8, "HSE06": 3.1, "methods_agree_on_the_sign": "no"}, "the monoclinic phase's mean static permittivity": {"r²SCAN+rVV10": -0.5, "r²SCAN": -0.4, "PBEsol": -0.5, "LDA": -0.5, "HSE06": -0.3, "methods_agree_on_the_sign": "yes"}}, "r²SCAN+rVV10_structure_of_the_polar_phase": {"cell_A": [[10.574, 0.0, 0.0], [0.0, 10.155, 0.0], [0.0, 0.0, 10.216]], "fractional_positions": {"Y": "0.9834 0.9865 0.9938; 0.7667 0.4836 0.7469", "Zr": "0.9844 0.9904 0.5016; 0.0159 0.7549 0.7489; 0.0164 0.7582 0.2500; 0.9855 0.4908 0.9994; 0.9837 0.4923 0.5006; 0.0158 0.2576 0.7494; 0.0126 0.2658 0.2598; 0.7642 0.9901 0.7473; 0.7669 0.9932 0.2522; 0.7363 0.7648 0.0104; 0.7350 0.7584 0.4982; 0.7658 0.4929 0.2490; 0.7346 0.2574 0.0008; 0.7331 0.2556 0.4986; 0.4835 0.9927 0.9997; 0.4838 0.9914 0.4988; 0.5072 0.7633 0.7473; 0.5142 0.7594 0.2500; 0.4876 0.4926 0.0009; 0.4860 0.4895 0.5011; 0.5156 0.2564 0.7495; 0.5156 0.2585 0.2499; 0.2616 0.9911 0.7511; 0.2645 0.9914 0.2508; 0.2348 0.7572 0.0000; 0.2339 0.7576 0.4991; 0.2661 0.4916 0.7483; 0.2668 0.4925 0.2503; 0.2429 0.2652 0.9981; 0.2353 0.2572 0.4996", "O": "0.8588 0.8503 0.8719; 0.8841 0.8529 0.6240; 0.8672 0.8573 0.3757; 0.8773 0.8487 0.1299; 0.9389 0.5904 0.8234; 0.8205 0.5919 0.5585; 0.9359 0.5883 0.3154; 0.8139 0.5880 0.0642; 0.8743 0.3438 0.8797; 0.8866 0.3500 0.6201; 0.8654 0.3564 0.3747; 0.8871 0.3578 0.1276; 0.9309 0.0867 0.8015; 0.8127 0.0846 0.5622; 0.9350 0.0922 0.3187; 0.8133 0.0944 0.0761; 0.6123 0.8893 0.8763; 0.6322 0.8896 0.6255; 0.6147 0.8930 0.3755; 0.6324 0.8979 0.1271; 0.5712 0.6542 0.5770; 0.6841 0.6618 0.3163; 0.5681 0.6610 0.0692; 0.6119 0.3887 0.8772; 0.6284 0.3845 0.6189; 0.6163 0.3946 0.3724; 0.6358 0.3934 0.1249; 0.6815 0.1562 0.8215; 0.5669 0.1532 0.5723; 0.6810 0.1595 0.3204; 0.5625 0.1602 0.0704; 0.3642 0.8568 0.8736; 0.3826 0.8564 0.6237; 0.3651 0.8556 0.3739; 0.3853 0.8581 0.1235; 0.4397 0.5911 0.8205; 0.3198 0.5915 0.5709; 0.4347 0.5911 0.3209; 0.3183 0.5902 0.0710; 0.3665 0.3578 0.8736; 0.3836 0.3543 0.6239; 0.3658 0.3566 0.3737; 0.3868 0.3579 0.1239; 0.4294 0.0910 0.8213; 0.3157 0.0901 0.5712; 0.4320 0.0913 0.3214; 0.3106 0.0922 0.0706; 0.1200 0.8842 0.8687; 0.1343 0.8932 0.6221; 0.1156 0.8936 0.3748; 0.1377 0.8899 0.1271; 0.1873 0.6556 0.8201; 0.0698 0.6573 0.5708; 0.1840 0.6585 0.3214; 0.0678 0.6582 0.0708; 0.1196 0.3925 0.8764; 0.1356 0.3922 0.6258; 0.1165 0.3955 0.3770; 0.1369 0.3898 0.1266; 0.1777 0.1540 0.8302; 0.0684 0.1590 0.5673; 0.1818 0.1608 0.3171", "F": "0.6819 0.6654 0.8244; 0.0655 0.1684 0.0740"}}, "run_times": ["one phase's search with PET-MAD, and its r²SCAN+rVV10 relaxations in our DFT code, 6 runs (96 atoms): 952 to 4,568 s each on 4 vCPUs (AMD EPYC).", "r²SCAN+rVV10 relaxations and responses to fields and strains, for 3 phases, in our DFT code (96 atoms): 2,799 s on 16 vCPUs (AMD EPYC).", "the phases relaxed again in r²SCAN, in our DFT code, with steps from PET-MAD (96 atoms): 183 s on 8 vCPUs (AMD EPYC).", "r²SCAN relaxations and responses to fields and strains, for 3 phases, in our DFT code (96 atoms): 1,643 s on 16 vCPUs (AMD EPYC).", "the phases relaxed again in PBEsol, in our DFT code, with steps from PET-MAD (96 atoms): 162 s on 8 vCPUs (AMD EPYC).", "PBEsol relaxations and responses to fields and strains, for 3 phases, in our DFT code (96 atoms): 784 s on 16 vCPUs (AMD EPYC).", "the phases relaxed again in LDA, in our DFT code, with steps from PET-MAD (96 atoms): 166 s on 8 vCPUs (AMD EPYC).", "LDA relaxations and responses to fields and strains, for 3 phases, in our DFT code (96 atoms): 1,150 s on 16 vCPUs (AMD EPYC).", "HSE06 relaxations and responses to fields and strains, for 3 phases, in our DFT code (96 atoms): 340 s on one H200."]}